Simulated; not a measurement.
{"formula": "Sc3FeSi3", "space_group": "C2/m", "property": "surface energy and work function", "of": {"face": "(1 0 0)", "termination": "half a plane of Sc, with half a plane of Si at 0.20 Å, half a plane of Si at 1.02 Å, half a plane of ScFe at 2.03 Å, half a plane of ScFe at 2.13 Å, half a plane of Si at 3.14 Å, Si at 3.30 Å, Sc at 3.46 Å, half a plane of Si at 3.96 Å, half a plane of Sc at 4.16 Å and Sc at 4.62 Å beneath it as cut"}, "method": {"name": "r²SCAN on a slab", "program": "dft", "known_error": "In our r²SCAN tests on four faces of Fe and Ni, work functions were 0.25 to 1.0 eV too low, and Fe's mean surface energy matched measurement; other magnets' are untested."}, "notes": ["The slab was started in the crystal's magnetic order, and no other was tried at the face.", "The surface stress is rough: in our test on one face of a metal, it went from 0.8 to 1.9 N/m with the mesh and the thickness.", "The moments are sizes, for each element's outermost atoms, however deep those lie. Each is within a sphere whose radius is about 0.4 of its atom's shortest bond, so a change in that bond at the face changes the value by that alone.", "The cut isn't flat, but goes round some atoms.", "The cut breaks 23.5 Sc–Sc (3.27 to 3.68 Å), 23.5 Sc–Si (2.76 to 2.93 Å), 3.9 Sc–Fe (2.97 Å) and 3.9 Si–Si (2.44 to 2.51 Å) bonds per nm², for the two new faces together.", "The slab is bare and stoichiometric. A learned potential (PET-OMat) chose its cut and starting positions, from which r²SCAN relaxed it. A reconstruction may have been missed, and no other thickness was tried.", "The remaining notes are on the crystal's structure and ground state.", "r²SCAN puts the magnetic metals Cr, Fe and Co too low in energy beside many of their compounds, so one that has been made can seem unstable, most of all where that element is among its competing phases.", "r²SCAN can give a metal moments that are too large, or that the real one lacks, and can choose the wrong order."], "values": {"surface_energy_J_per_m2": 1.69, "work_function_eV": 3.54, "tensile_surface_stress_averaged_over_directions_N_per_m": 0.5, "outer_atoms_move_out_from_slab_middle_A": {"Sc": -0.23}, "moment_within_spheres_of_topmost_atoms_μB": {"Fe": 1.8}, "their_moment_within_spheres_in_the_crystal_μB": {"Fe": 1.72}}, "structure": {"cell": {"a": 9.893, "b": 3.977, "c": 12.861, "beta": 110.77}, "sites": [["Sc", "4i", 0.0251, 0, 0.3778], ["Sc", "4i", 0.1002, 0, 0.9204], ["Sc", "4i", 0.2457, 0, 0.2265], ["Fe", "4i", 0.2562, 0, 0.5879], ["Si", "4i", 0.365, 0, 0.4549], ["Si", "4i", 0.382, 0, 0.9251], ["Si", "4i", 0.4536, 0, 0.7618]], "relaxed_in": "r²SCAN", "starting_structure": "a calculated one from the Open Quantum Materials Database", "slab": {"atoms": 84, "thickness_A": 13.9, "surface_cell": {"a": 3.98, "b": 25.72, "gamma": 90.0}}}, "ground_state": {"method": "r²SCAN", "program": "dft", "energy_above_hull_meV_per_atom": 2, "magnetic_order": "antiferromagnetic"}, "run_times": {"this_property": ["The learned potential PET-OMat, first guess at the structure, which DFT may not use (28 atoms): 14 s on 4 vCPUs (AMD EPYC).", "The learned potential PET-OMat, screening and relaxations of candidate slabs, 4 runs: from 55 s (at most 96 atoms, 1 face) to 5.1 min (at most 96 atoms, 9 faces) on 16 vCPUs (AMD EPYC), summing to 11 min.", "r²SCAN relaxation in a fixed cell, 4 runs (spin-polarised, cell with vacuum): from 1.8 min (28 atoms, 100 k-points, 5 steps) to 18 min (84 atoms, 20 k-points, 6 steps) on 16 vCPUs, summing to 26 min.", "r²SCAN single point, 7 runs (spin-polarised): from 71 s (28 atoms, 588 k-points) to 9.8 min (84 atoms, 42 k-points, cell with vacuum) on 16 vCPUs, summing to 24 min.", "Together these used 16 vCPU-hours.", "These runs were for 4 cuts of its faces together."]}}